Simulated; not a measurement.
{"property": "binding energies and charge levels of a defect pair", "host": "α-quartz SiO₂", "formula": "SiO2", "space_group": "P3_221", "defect": "C on a site of Si next to Ga on a site of Si", "symbol": "C_Si–Ga_Si", "method": "The defects' values and the gaps are calculated by DFT, and not measured. The main ones are the hybrid HSE06's, with PBE0's and r²SCAN's beside them where those were obtained. The program is the DFT code, a plane-wave PAW code, at 420 eV, with one mean-value k-point in each supercell. In every functional the cell is held at r²SCAN's lattice, and the host's sites and the distances between them are r²SCAN's. At each charge r²SCAN relaxed many starts in the small cell (sites, bonds made or broken, spins and random moves), and the best of those in the main cell. HSE06 then relaxed the best few at the charges that might be stable, with further starts where a carrier might settle on one atom. PBE0, whose gap is wider, relaxed HSE06's lowest states again. Charged cells have Kumagai and Oba's correction (Phys. Rev. B 89, 195205), by our own code, with the static permittivity. Band edges are the perfect crystal's in the same functional, a hybrid's from a coarse mesh plus r²SCAN's change to a fine one, and they aren't shifted to the measured gap. As a check of the size, r²SCAN's lowest structures were relaxed again in the large cell. There is no spin–orbit coupling, dispersion term or vibrational energy. Each run's spin is collinear and fixed. Open shells with no net spin were tried only on dangling bonds in a covalent crystal, or where some moments had turned over by themselves. Holes on separate anions were mostly tried only with parallel spins, so their net spin is undecided.", "known_error": "Against 60 measured levels of pairs, most of them in Si and none a deep one in an oxide, this method's HSE06 missed by 0.09 eV on average and by at most 0.42, so close levels or spins may be in the wrong order, and 14 of the 60 came out metastable or at or beyond a band's edge. Against 18 measured binding energies HSE06 missed by 0.21 eV on average and by at most 0.74, nearly always binding too strongly. Other functionals' values weren't checked against measurements. Levels in wide-gap oxides and nitrides are probably less sure, since they move with the share of exact exchange. The large cell moved about 95% of r²SCAN's levels and bindings by 0.09 eV or less, though it tends to move a layered host's further. Searching 61 defects again, with three times the random moves, found a lower state in HSE06 for 5 of them, by 0.2 to 0.5 eV, and at 7 of 183 stable charges.", "definitions": "The two parts are nearest neighbours of their kinds of site, and an interstitial lies beside its partner or on an atom beside it. A binding energy is the separate parts' energy less the pair's, so it's positive where they attract. At a fixed charge the parts share it in the cheapest way that their counted states allow, which may leave a hole (h⁺) or an electron (e⁻) to the crystal. At a given Fermi level each has its own stable charge, and electrons come and go at that level. A neutral defect is the lowest of its neutral state and its charged ones with their carriers given to the crystal, at the band's edge or self-trapped. Each charge has the lowest sites, shape and spin that were found for it, so a level may join states on unlike sites. Levels are thermodynamic. Stable charges, structures and unlabelled values are HSE06's. A level at or just beyond an edge is of a localised state, and may lie inside the real gap, above all where HSE06's is too narrow. Another functional's values are for the same charges, from its own valence band, and may lie outside its own gap. They're left out where no such state was obtained in it, or its lowest isn't counted. A state isn't counted if a carrier has over 30% of its weight spread on the far half of the atoms, so shallow, hydrogen-like levels are missing, and such a donor or acceptor shows as charged across the gap. Nor is one in which the host breaks down at an extreme charge, by joining its anions with more holes than the parts bring or by further atoms leaving their sites, though most that have a milder charge's shape do count, as do most pairs with v_O at +2. Such states weren't searched in full. A state's energy is its cell's less the perfect cell's, with its electrons exchanged at the valence band's top and no reservoir for its atoms. Its nearest atoms are in Å from its middle. An atom's moment is the spin in its share of the cell, which can be a neighbour's dangling bond's. A small v is a vacancy.", "notes_with_values_in_HSE06_unless_they_name_another_method": ["Some of these results are doubtful; see the notes after them."], "band_gap_eV": {"HSE06": 7.78, "PBE0": 8.55, "r2SCAN": 6.6}, "binding_energies": {"at_fixed_charge": [{"reaction": "C_Si(+1) + Ga_Si(0) → C_Si–Ga_Si(+1)", "doubt": "Undecided, since in HSE06 it would move by +0.5 eV with the rearranged states that aren't counted.", "binding_eV": {"HSE06": 0.89, "PBE0": 0.88, "r2SCAN": 0.93, "r2SCAN_in_the_large_cell": 0.87}}, {"reaction": "C_Si(0) + Ga_Si(0) → C_Si–Ga_Si(0)", "binding_eV": {"HSE06": 1.23, "PBE0": 1.24, "r2SCAN": 1.04, "r2SCAN_in_the_large_cell": 0.92}}, {"reaction": "C_Si(0) + Ga_Si(-1) → C_Si–Ga_Si(-1)", "binding_eV": {"HSE06": 0.51, "PBE0": 0.51, "r2SCAN": 0.5, "r2SCAN_in_the_large_cell": 0.46}}], "by_fermi_level_in_HSE06": [{"fermi_level": "the valence band's top", "reaction": "C_Si(+1) + Ga_Si(+1) + e⁻ → C_Si–Ga_Si(+1)", "doubt": "Undecided, since in HSE06 it would move by +0.7 eV with the rearranged states that aren't counted.", "binding_eV": {"HSE06": 0.74}}, {"fermi_level": "mid-gap", "reaction": "C_Si(0) + Ga_Si(-1) → C_Si–Ga_Si(-1)", "binding_eV": {"HSE06": 0.51}}, {"fermi_level": "the conduction band's bottom", "reaction": "C_Si(-2) + Ga_Si(-1) → C_Si–Ga_Si(-1) + 2 e⁻", "doubt": "Undecided, since in HSE06 it would move by -0.5 eV with the rearranged states that aren't counted.", "binding_eV": {"HSE06": 0.18}}], "between_neutral_defects_in_HSE06": {"binding_eV": {"HSE06": 1.23}, "with_their_carriers_in_the_crystal": []}}, "stable_charges_in_HSE06": [1, 0, -1], "charge_transition_levels": [{"transition": "(+1/0)", "above_valence_band_eV": {"HSE06": 0.45, "PBE0": 0.84, "r2SCAN": -0.05, "r2SCAN_in_the_large_cell": -0.02}, "below_conduction_band_in_HSE06_eV": 7.33}, {"transition": "(0/-1)", "above_valence_band_eV": {"HSE06": 2.11, "PBE0": 2.51, "r2SCAN": 1.33, "r2SCAN_in_the_large_cell": 1.27}, "below_conduction_band_in_HSE06_eV": 5.67}], "parts_alone": {"C_Si": {"stable_charges_in_HSE06": [1, 0, -2], "charge_transition_levels": [{"transition": "(+1/0)", "above_valence_band_eV": {"HSE06": 0.8, "PBE0": 1.2, "r2SCAN": 0.06, "r2SCAN_in_the_large_cell": 0.04}, "below_conduction_band_in_HSE06_eV": 6.98}, {"transition": "(0/-2)", "above_valence_band_eV": {"HSE06": 7.62, "PBE0": 8.01, "r2SCAN": 6.61, "r2SCAN_in_the_large_cell": 6.65}, "below_conduction_band_in_HSE06_eV": 0.16}], "levels_of_metastable_charges_between": [{"transition": "(-1/-2)", "above_valence_band_eV": {"HSE06": 7.36, "PBE0": 7.76, "r2SCAN": 6.46, "r2SCAN_in_the_large_cell": 6.46}, "below_conduction_band_in_HSE06_eV": 0.42}]}, "Ga_Si": {"stable_charges_in_HSE06": [1, 0, -1], "charge_transition_levels": [{"transition": "(+1/0)", "above_valence_band_eV": {"HSE06": 0.15, "PBE0": 0.53, "r2SCAN": -0.18, "r2SCAN_in_the_large_cell": -0.16}, "below_conduction_band_in_HSE06_eV": 7.63}, {"transition": "(0/-1)", "above_valence_band_eV": {"HSE06": 1.38, "PBE0": 1.77, "r2SCAN": 0.79, "r2SCAN_in_the_large_cell": 0.81}, "below_conduction_band_in_HSE06_eV": 6.4}]}}, "states": [{"method": "HSE06", "charge": 2, "stable_for_fermi_levels_eV": null, "net_spin_μB": 3, "structure": "One Ga lies on a 4-fold site of Si, with 4 O at 1.74 to 1.90 Å. One C lies 0.76 Å from a 4-fold site of Si, with 3 O at 1.26 to 1.29 Å. Those two atoms are 2.97 Å apart. Its largest moments, in μB, are 0.93 on O, 0.79 on O and 0.78 on O.", "energy_eV": {"HSE06": -2749.583}, "of_which_Kumagai_Oba_correction_eV": 1.323}, {"method": "HSE06", "charge": 1, "stable_for_fermi_levels_eV": [0.0, 0.45], "net_spin_μB": 2, "structure": "One Ga lies on a 4-fold site of Si, with 4 O at 1.75 to 1.94 Å. One C lies 0.77 Å from a 4-fold site of Si, with 3 O at 1.25 to 1.29 Å. Those two atoms are 2.99 Å apart. Its largest moments, in μB, are 0.93 on O and 0.82 on O.", "energy_eV": {"HSE06": -2750.198}, "of_which_Kumagai_Oba_correction_eV": 0.321, "nearest_atoms": ["Ga 0.89 0.26 -1.17", "C -0.89 -0.26 1.17", "O 0.10 -0.33 0.42", "O -1.60 -1.31 1.34", "O -1.20 0.81 1.83", "O 0.40 1.83 -1.76", "O 1.13 -1.03 -2.35", "O 2.67 0.54 -0.48", "O -2.34 0.52 -0.80"], "next_state_found": {"method": "HSE06", "higher_by_eV": {"HSE06": 0.06}, "net_spin_μB": 2, "structure": "One Ga lies 0.31 Å from a 4-fold site of Si, with 4 O at 1.73 to 2.00 Å. One C lies 0.75 Å from a 4-fold site of Si, with 3 O at 1.25 to 1.29 Å. Those two atoms are 3.00 Å apart. Its largest moments, in μB, are 0.93 on O and 0.88 on O."}}, {"method": "HSE06", "charge": 0, "stable_for_fermi_levels_eV": [0.45, 2.11], "net_spin_μB": 1, "structure": "One Ga lies on a 4-fold site of Si, with 4 O at 1.77 to 1.95 Å. One C lies 0.75 Å from a 4-fold site of Si, with 3 O at 1.23 to 1.30 Å. Those two atoms are 3.10 Å apart. Its largest moments, in μB, are 0.93 on O.", "energy_eV": {"HSE06": -2749.743}, "of_which_Kumagai_Oba_correction_eV": 0, "nearest_atoms": ["Ga 0.99 0.27 -1.16", "C -0.99 -0.27 1.16", "O -0.05 -0.34 0.37", "O -1.72 -1.32 1.36", "O -1.30 0.79 1.85", "O 0.27 1.79 -1.72", "O 2.61 0.53 -0.47", "O 0.91 -1.03 -2.38", "O -2.52 0.59 -0.72"], "next_state_found": {"method": "HSE06", "higher_by_eV": {"HSE06": 0.13}, "net_spin_μB": 1, "structure": "One C lies 0.68 Å from a 4-fold site of Si, with 3 O at 1.24 to 1.30 Å. One Ga lies on a 4-fold site of Si, with 4 O at 1.77 to 1.93 Å. Those two atoms are 2.99 Å apart. Its largest moments, in μB, are 0.92 on O."}}, {"method": "HSE06", "charge": -1, "stable_for_fermi_levels_eV": [2.11, 7.78], "net_spin_μB": 0, "structure": "One C lies on a 4-fold site of Si, with 4 O at 1.32 to 1.41 Å. One Ga lies on a 4-fold site of Si, with 4 O at 1.80 to 1.84 Å. Those two atoms are 2.92 Å apart.", "energy_eV": {"HSE06": -2747.633}, "of_which_Kumagai_Oba_correction_eV": 0.366, "nearest_atoms": ["C -0.49 1.09 0.85", "Ga 0.49 -1.09 -0.85", "O -0.58 0.25 -0.18", "O 0.82 1.26 1.31", "O -0.96 2.36 0.47", "O -1.25 0.64 1.95", "O 1.56 -1.75 0.44", "O 1.54 -0.55 -2.22", "O -0.56 -2.37 -1.57"], "next_state_found": {"method": "HSE06", "higher_by_eV": {"HSE06": 0.06}, "net_spin_μB": 0, "structure": "One Ga lies on a 4-fold site of Si, with 4 O at 1.80 to 1.84 Å. One C lies on a 4-fold site of Si, with 4 O at 1.32 to 1.41 Å. Those two atoms are 2.95 Å apart."}}, {"method": "HSE06", "charge": -2, "stable_for_fermi_levels_eV": null, "net_spin_μB": 1, "structure": "One C lies between the sites, with 3 O at 1.29 to 1.39 Å. One Ga lies 0.66 Å from a 4-fold site of Si, with 5 O at 1.80 to 2.20 Å. A 4-fold site of Si is empty, 1.21 Å from the C and 2.44 Å from the Ga. Those two atoms are 2.88 Å apart. Its largest moments, in μB, are 0.62 on C and 0.10 on O.", "energy_eV": {"HSE06": -2738.932}, "of_which_Kumagai_Oba_correction_eV": 1.435}, {"method": "HSE06", "charge": -3, "stable_for_fermi_levels_eV": null, "net_spin_μB": 0, "structure": "One O lies between the sites, with 1 C at 1.35 Å, 1 Si at 1.81 Å and 3 O at 2.27 to 2.30 Å. One Ga lies about midway between a 2-fold site of O and a 4-fold site of Si, both empty, with 4 O at 1.84 to 2.22 Å and 1 C at 2.07 Å. One C lies between the sites, with 3 O at 1.35 to 1.46 Å and 1 Ga at 2.07 Å. A 4-fold site of Si is empty, 2.68 Å from the O, 2.17 Å from the Ga and 1.34 Å from the C.", "energy_eV": {"HSE06": -2731.866}, "of_which_Kumagai_Oba_correction_eV": 3.039}, {"method": "HSE06", "charge": -4, "stable_for_fermi_levels_eV": null, "net_spin_μB": 1, "structure": "One O lies between the sites, with 1 C at 1.33 Å, 1 Si at 1.75 Å and 1 O at 2.28 Å. One C lies between the sites, with 2 O at 1.33 to 1.41 Å and 1 Ga at 1.95 Å. One Ga lies about midway between a 4-fold site of Si and a 2-fold site of O, both empty, with 4 O at 1.84 to 2.19 Å and 1 C at 1.95 Å. A 4-fold site of Si is empty, 2.84 Å from the O, 1.72 Å from the C and 2.20 Å from the Ga. Its largest moments, in μB, are 0.69 on C and 0.10 on O.", "energy_eV": {"HSE06": -2722.605}, "of_which_Kumagai_Oba_correction_eV": 5.489}], "search": {"charges_tried": [-5, -4, -3, -2, -1, 0, 1, 2, 3], "r2SCAN_relaxations_in_the_small_cell": 443, "r2SCAN_relaxations_in_the_main_cell": 70, "HSE06_relaxations": 34}, "host_crystal": {"lattice": "relaxed in r²SCAN", "primitive_cell_Å": ["4.9208 0.0000 0.0000", "-2.4604 4.2615 0.0000", "0.0000 0.0000 5.4165"], "atoms_Å": ["Si 2.3079 0.0000 3.6110", "Si -1.1539 1.9987 1.8055", "Si 1.3064 2.2628 0.0000", "O -1.0889 3.1153 2.9720", "O 0.3069 1.7608 1.1665", "O 0.7820 3.6469 4.7775", "O 3.2424 0.6146 2.4444", "O 1.3715 1.1462 4.2499", "O 2.7673 2.5007 0.6389"], "static_permittivity_in_r2SCAN_xx_yy_zz": [4.4, 4.4, 4.6], "supercells": {"small": {"atoms": 72, "nearest_image_Å": 10.1}, "main": {"atoms": 144, "nearest_image_Å": 13, "matrix": [[-2, 1, 0], [-2, -3, 0], [2, 1, 2]], "k_point": [0.23, -0.23, -0.25]}, "large": {"atoms": 288, "nearest_image_Å": 16.9}}}, "notes_on_the_results": {"notes_with_values_in_HSE06_unless_they_name_another_method": ["C_Si–Ga_Si(+1) has a state in which atoms of the host have joined or left their sites, which isn't counted, whether the host or a guest holds the further holes. It would lie under the less positive charges for a Fermi level below 0.91 eV. The state that is given lies 0.45 eV above it.", "C_Si–Ga_Si(+3) has a state in which atoms of the host have joined or left their sites, which isn't counted, whether the host or a guest holds the further holes. It would lie under the less positive charges for a Fermi level below 0.58 eV.", "C_Si(-2) has more electrons than such parts usually hold, near the conduction band, so some may be the host's own.", "C_Si(-2) has a state in which atoms of the host have left their sites, which isn't counted, whether the host or a guest holds the further electrons. It would lie under the more positive charges for a Fermi level above 7.39 eV. The state that is given lies 0.45 eV above it.", "C_Si(+2) has a state in which atoms of the host have joined or left their sites, which isn't counted, whether the host or a guest holds the further holes. It would lie under the less positive charges for a Fermi level below 0.59 eV."]}, "run_times": ["search of many r²SCAN relaxations, four at a time, in the small cell, 11 runs (72 atoms): 446 to 1,859 s each on 16 vCPUs (AMD EPYC, Intel Xeon).", "r²SCAN relaxation, in the main cell, 71 runs: 29 to 245 s each on 8 vCPUs (AMD EPYC, Intel Xeon).", "HSE06 band edges, in the primitive cell (9 atoms): 14 s on 32 vCPUs (AMD EPYC).", "r²SCAN band edges, in the primitive cell, 2 runs (9 atoms): 5 to 16 s each on 32 vCPUs (AMD EPYC).", "HSE06 relaxation, in the main cell, 35 runs: 5 to 23 s each on one H100.", "r²SCAN relaxation, in the large cell: 27 s on 32 vCPUs (AMD EPYC).", "r²SCAN relaxation, in the large cell, 4 runs: 6 to 11 s each on one H100.", "PBE0 relaxation, in the main cell, 5 runs: 5 to 12 s each on one H100.", "PBE0 band edges, in the primitive cell (9 atoms): 12 s on 32 vCPUs (AMD EPYC)."]}